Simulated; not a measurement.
{"formula": "ZnSe", "space_group": "F-43m", "property": "point defect", "of": {"defect": "As on Se's site"}, "method": {"name": "r²SCAN supercell at one k-point, searched from several starting structures in PBEsol, corrected for its size, and set against HSE06's band edges, with the energies of the states that are stable or nearly so from a larger supercell of 128 atoms", "program": "VASP 6.6.1, with our DFT code for the band edges and the permittivity, and pydefect 0.10.1 for the correction", "known_error": "Twenty-four acceptors' levels were 0.26 eV from measured ones on average, and mostly too deep, and localised holes were up to 0.8 eV too deep; formation energies were 0.5 eV off for Schottky and Frenkel pairs, nearly all in halides, and a like calculation of neutral oxygen vacancies was 0.8 eV off; those tests had no larger supercell, with which 21 acceptors' error fell from 0.22 to 0.16 eV."}, "notes": ["Charges from +1 to −1 were calculated, in a supercell of 54 atoms whose images lie 12.0 Å apart. There, at one mean-value k-point, away from Γ, VASP relaxed nine defect structures with PBEsol, and then, with r²SCAN, the best at each charge that the defect held. A relaxation stops, often at its first step in the second functional, once it is predicted to gain under 4 meV more in the first or 8 meV in the second, and that gain is counted. One that runs out of steps may have up to 50 meV left. The size correction (after Kumagai and Oba) uses a static permittivity of 9.5.", "The remaining notes are on the crystal's structure and ground state.", "The gap in r²SCAN is typically 20 to 30% too narrow, by our tests."], "caution": "Some of these results are doubtful; see the notes after them.", "structure": {"cell": {"a": 5.666}, "sites": [["Zn", "4a", 0, 0, 0], ["Se", "4c", 0.25, 0.25, 0.25]], "relaxed_in": "r²SCAN", "starting_structure": "a measured one from the Crystallography Open Database"}, "values": {"host_band_gap_eV": 2.42, "stable_charges": [0, -1], "further_charges_may_be_stable": true, "transition_levels": [{"charges": "0/-1", "above_valence_band_eV": 0.75, "below_conduction_band_eV": 1.67, "kind": "hole localised at the defect"}], "formation_energy_with_fermi_level_at_valence_band_top_eV": {"+1": 1.36, "0": 0.98, "-1": 1.73}, "formation_energy_with_fermi_level_in_mid_gap_eV": 0.52, "growth_for_these_energies": {"favours_the_defect": "most", "chemical_potentials_from_elements_at_0_K_eV": {"As": -0.23, "Se": -1.49}, "in_equilibrium_with": ["solid Zn₃As₂ from the Materials Project", "solid ZnAs₂ from the Materials Project"]}, "unpaired_electrons": {"0": 1, "-1": 0}}, "measured": ["Measured on ZnSe (F-43m): defect level above the valence band 105 meV (for As, acceptor, Se site, approximate).", "Measured on ZnSe (F-43m): defect level above the valence band 110 meV (for As, acceptor).", "Measured on ZnSe (F-43m): defect level above the valence band 0.7 eV (for As, acceptor, Se site)."], "ground_state": {"method": "r²SCAN", "program": "our DFT code", "energy_above_hull_meV_per_atom": 0, "magnetic_order": "none"}, "notes_on_the_results": {"notes": ["Aligned by the mean electrostatic potential, HSE06's valence-band top lies 0.33 eV below r²SCAN's, and its conduction-band bottom 0.22 eV above r²SCAN's, whose gap is 1.86 eV with the supercell's settings. Unless it is said below, a deep level stays put while those edges move, so its depth changes by that edge's shift.", "With r²SCAN, VASP also relaxed the states that are stable or nearly so in a larger supercell, of 128 atoms whose images lie 16.0 Å apart, and corrected them likewise. That changed their energies by +0.27 eV at +1, +0.08 eV at 0, +0.10 eV at 0 with the hole trapped and −0.02 eV at −1. The results include those changes, while the structures, the relaxation that follows a capture and any other state's energy are the first cell's. Counting from the valence-band top, the first cell alone gave (0/−1) at 0.87 eV. A still larger cell might move (0/−1) by up to as much again, either way.", "At the level (0/−1) the hole is localised on a single As (one with 4 Zn neighbours). Its energy is taken from the orbital that it empties, in the distorted cell with that orbital filled, since r²SCAN would spread it out, and moves with the valence-band top from r²SCAN to HSE06. It isn't known whether the defect can turn positive, since no starting structure put a second hole into the first one's distortion.", "At a charge of −1, it has 4 Zn at 2.36 Å, where Se had 4 Zn at 2.45 Å. At a charge of 0 the defect has the localised hole. 31% of its orbital is on one As, with 21% in all on two Se and 18% in all on two Zn nearby. The As's 4 bonds to Zn, of 2.36 Å, lengthen by between 0.02 and 0.12 Å.", "At a charge of +1 it or the atoms near it can rearrange, but the best such structure that was found misses being stable by 0.38 eV where it comes nearest: it has 4 Zn at 2.43 to 2.64 Å and 1 Se at 2.57 Å, where Se had 4 Zn at 2.45 Å, and lies 0.6 Å off the site, and one Se atom has moved 1.0 Å towards the defect's site.", "The following capture's numbers are only for information, and aren't settled, since the carrier is loosely trapped, and in GaN such a one's emission came out 0.8 eV too low. At a charge of 0 the defect can capture an electron from the conduction-band bottom, which frees 1.67 eV. The atoms then move, by 2.3 amu^½ Å in mass-weighted distance, and give 0.30 eV to phonons, so the emission peaks at 1.37 eV. Of that relaxation, 0.10 eV is the correction for the cell's size, mostly for the ions' polarisation beyond it. The motion and its forces are only those within the cell. By the forces that set off that motion, the phonons' mean energy is 25 meV, and so the Huang–Rhys factor is 12. That makes the band 0.20 eV wide at half its height in the cold, and 0.30 eV at 300 K. The two states' parabolas cross 1.6 eV up, which is the classical barrier to capture without light. Any error in HSE06's gap passes into these energies.", "With the Fermi level less than 0.69 eV below the conduction-band bottom its energy is below zero, so it would form until it had pushed the Fermi level back.", "In GaN, two holes that spread as far over their neighbours as this one still came out about 0.2 eV too deep in the larger supercell. Only the nearest neighbours are listed, so longer bonds may be left out. HSE06 often makes so wide a gap too narrow, by a few tenths of an eV or, in the widest, by over 2 eV, so levels may lie further from one edge or both than is given, and one just inside the true gap may be missed. The edges' error also passes into the formation energies of charged states, and of those with a shallow or localised carrier."]}, "run_times": {"this_property": ["Our DFT code, r²SCAN single point (2 atoms, 6×6×6 k-mesh): 4 s on 4 vCPUs (Intel Xeon).", "Our DFT code, HSE06 single point (2 atoms, 6×6×6 k-mesh): 4 s on 16 vCPUs (Intel Xeon).", "Our DFT code, r²SCAN single point with band energies (2 atoms, 7×7×7 k-mesh, bands at 4 k-points): 4 s on 4 vCPUs (Intel Xeon).", "Our DFT code, r²SCAN DFPT Γ-point phonons, permittivity and Born charges with their ground state (2 atoms, 7×7×7 k-mesh, 10×10×10 k-mesh for the density and further k-points of its own for the field's response): 21 s on 4 vCPUs (Intel Xeon).", "pydefect, finite-size charge corrections, 16 runs: 2 to 3 s each on 4 vCPUs, summing to 36 s.", "Its runs, timed or not, include those on the perfect crystal, and any on an element, but not those behind its hull of competing phases."]}}